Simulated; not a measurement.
{"material": "amorphous In₆₉Ge₁₇Al₁₄ oxide", "family": "amorphous oxide semiconductors", "design": {"base": "In", "second": "Ge", "second_percent": 17, "third": "Al", "third_percent": 14, "fourth": null, "fourth_percent": 0}, "nominal_atomic_percent": {"Al": 5.42, "Ge": 6.58, "In": 26.69, "O": 61.32}, "method": "One cell of this glass, which learned potentials quenched from the melt and DFT then relaxed. One cell's values scatter about the glass's. Springs kept the hot anions from pairing. So fast a quench leaves more disorder than a real glass has, and the composition may really crystallise or unmix. VASP then calculated the cells in r²SCAN+rVV10 at one k-point, without spin. A cell counts as relaxed if no force is over 0.15 eV/Å. A learned potential proposes how the ions follow a strain or a field, and directions in which it slides are pinned. That can leave one cell's modulus a fifth too high. The moduli are Voigt's averages, an upper bound. Neighbours are counted within 1.32 times the cation's usual distance to its three nearest anions, and their means are over the cations. The mean bond length averages each kind of bond's median. The formation energy is from the elements' crystals and molecules, whose runs had their own cutoff and k-meshes, with no correction. The electrons' responses are plain r²SCAN's. The spectrum is of independent electrons on a finer mesh, with the empty bands raised by HSE06's shift. Tauc's line is fitted where α is 30,000 to 200,000 per cm, and no gap is given where it ends well below the cells' lowest transitions. The index is at 633 nm, from ε∞ in a finite field, with that spectrum's dispersion.", "check_against_measurements": {"summary": "Against measurements on dense films and bulk glasses of oxides and oxynitrides, this method's mean error, and its root-mean-square error in a change, were: density 1% low and 5% (45 cases); Young's modulus 18% low and 21% (29 cases); index 1% high and 3% (34 cases); dielectric constant κ 3% low and 37% (76 cases); Tauc gap 13% low and 23% (31 cases, and 1 with no value). Over amorphous materials of all sorts, they were 1% high and 2% for 50 bond lengths, and 1% high and 13% for 53 coordination numbers. No formation energy or thermal conductivity was compared.", "properties": {"density": {"bar": "met", "least_change_taken_as_resolved": "12%"}, "Young's modulus": {"bar": "missed, with an error in a change of 21% (23% among films), against a bar of 11% and 64% for predicting no change", "least_change_taken_as_resolved": "26%"}, "refractive index": {"bar": "missed, with an error in a change of 4.1% among films, against a bar of 3.5% and 19% for predicting no change", "least_change_taken_as_resolved": "7%"}, "dielectric constant κ": {"bar": "missed, with an error in a change of 37% (45% among films), against a bar of 15% and 90% for predicting no change", "least_change_taken_as_resolved": "57%"}, "mean bond length": {"bar": "missed, with an error in a change of 2.7% among films, against a bar of 2% and 22% for predicting no change", "least_change_taken_as_resolved": "4%"}, "mean coordination number": {"bar": "missed, with an error in a change of 13% (15% among films), against a bar of 10% and 69% for predicting no change", "least_change_taken_as_resolved": "17%"}}}, "atoms_in_the_cell": {"Al": 5, "Ge": 7, "In": 27, "O": 62}, "density_g_per_cm3": 5.8, "youngs_modulus_gpa": 97.121, "mean_coordination": 5.0, "mean_bond_length_angstrom": 2.036, "formation_energy_ev_per_atom": -1.941, "static_dielectric_constant": 13.627, "refractive_index": 1.978, "bulk_modulus_gpa": 96.787, "shear_modulus_gpa": 36.436, "electronic_dielectric_constant": 3.728, "hse06_gap_between_levels_at_gamma_ev": 2.621, "failures": [], "structure_from_the_learned_potential": {"cubic_cell_side_angstrom": 11.086, "positions_angstrom": {"Al": [[0.462, 1.436, 4.832], [1.918, 9.207, 9.193], [5.455, 5.441, 8.077], [10.986, 4.516, 4.755], [1.977, 0.925, 7.646]], "Ge": [[2.912, 6.43, 10.405], [10.27, 10.738, 7.108], [5.108, 2.908, 1.312], [10.993, 5.384, 1.613], [7.366, 8.188, 10.787], [4.614, 10.634, 8.304], [3.577, 7.526, 7.52]], "In": [[8.76, 2.252, 9.08], [7.815, 5.2, 10.884], [6.82, 0.153, 10.504], [7.944, 1.652, 2.131], [0.585, 2.193, 1.781], [3.368, 1.798, 4.363], [8.457, 5.22, 7.372], [7.077, 8.641, 7.358], [0.61, 3.598, 9.899], [2.733, 3.861, 7.059], [5.248, 6.292, 1.827], [7.285, 8.811, 2.918], [3.804, 9.858, 2.6], [1.284, 8.721, 1.337], [10.51, 10.962, 10.588], [5.621, 2.509, 7.445], [8.399, 5.255, 3.342], [0.907, 6.342, 6.982], [9.463, 7.754, 5.452], [5.009, 7.498, 4.884], [8.644, 2.399, 5.43], [6.232, 10.95, 5.082], [1.641, 9.226, 5.127], [9.964, 10.457, 3.159], [10.745, 7.151, 9.847], [2.955, 0.902, 10.771], [5.71, 3.968, 4.632]], "O": [[3.768, 9.128, 8.504], [1.708, 2.582, 8.455], [10.224, 6.269, 8.062], [2.069, 11.001, 9.192], [4.171, 3.068, 5.743], [0.772, 4.053, 0.883], [3.846, 0.912, 7.518], [9.976, 0.758, 5.753], [7.226, 6.714, 2.684], [4.742, 2.871, 3.042], [7.707, 11.014, 3.418], [7.135, 9.241, 9.391], [0.294, 5.351, 3.278], [9.271, 8.569, 3.579], [4.113, 6.515, 9.101], [8.998, 3.241, 7.256], [3.021, 5.976, 6.72], [7.017, 5.267, 8.964], [1.443, 5.621, 9.685], [7.916, 7.016, 6.515], [0.935, 10.456, 7.016], [9.579, 3.92, 9.995], [6.396, 4.513, 6.576], [4.922, 5.728, 3.881], [6.185, 1.484, 1.09], [6.803, 1.661, 8.944], [4.452, 3.972, 8.338], [6.661, 1.763, 5.718], [9.449, 5.398, 5.126], [8.777, 7.151, 10.573], [9.254, 4.932, 1.477], [6.174, 4.315, 1.074], [5.976, 10.411, 7.22], [0.217, 6.906, 0.837], [3.646, 2.662, 0.423], [1.804, 1.62, 5.986], [5.364, 7.124, 7.118], [0.652, 10.817, 4.176], [6.607, 8.904, 5.043], [1.82, 7.871, 8.036], [0.763, 1.542, 10.936], [10.47, 2.876, 4.533], [4.345, 11.082, 4.168], [0.928, 4.474, 6.133], [10.701, 9.916, 1.282], [7.338, 9.508, 0.878], [3.454, 5.896, 0.856], [6.267, 6.895, 0.053], [2.398, 8.155, 10.663], [10.01, 0.564, 8.598], [2.6, 10.595, 1.166], [0.163, 9.168, 9.713], [8.691, 0.981, 10.983], [9.916, 1.359, 2.456], [3.475, 8.515, 5.891], [2.239, 8.599, 3.163], [7.643, 3.307, 3.662], [4.813, 11.073, 10.007], [9.164, 9.417, 6.879], [1.586, 2.116, 3.482], [5.161, 8.356, 2.759], [0.386, 7.657, 5.479]]}}, "structure_relaxed_by_dft": {"cubic_cell_side_angstrom": 11.068, "positions_angstrom": {"Al": [[0.45, 1.432, 4.819], [1.908, 9.196, 9.168], [5.447, 5.438, 8.071], [10.971, 4.497, 4.752], [1.966, 0.923, 7.635]], "Ge": [[2.908, 6.413, 10.388], [10.258, 10.709, 7.097], [5.093, 2.9, 1.312], [10.997, 5.377, 1.62], [7.352, 8.178, 10.773], [4.612, 10.617, 8.294], [3.576, 7.519, 7.502]], "In": [[8.743, 2.248, 9.081], [7.816, 5.19, 10.871], [6.805, 0.154, 10.501], [7.925, 1.666, 2.135], [0.597, 2.181, 1.775], [3.353, 1.787, 4.373], [8.443, 5.205, 7.358], [7.076, 8.618, 7.343], [0.611, 3.599, 9.884], [2.729, 3.861, 7.065], [5.242, 6.275, 1.824], [7.275, 8.796, 2.917], [3.813, 9.849, 2.576], [1.284, 8.714, 1.332], [10.491, 10.948, 10.563], [5.605, 2.506, 7.447], [8.389, 5.238, 3.337], [0.908, 6.338, 6.956], [9.448, 7.723, 5.433], [5.007, 7.472, 4.883], [8.614, 2.385, 5.429], [6.214, 10.923, 5.076], [1.657, 9.223, 5.105], [9.936, 10.443, 3.147], [10.725, 7.138, 9.819], [2.941, 0.921, 10.736], [5.696, 3.951, 4.631]], "O": [[3.753, 9.116, 8.491], [1.707, 2.576, 8.448], [10.199, 6.261, 8.031], [2.052, 10.983, 9.177], [4.157, 3.065, 5.745], [0.794, 4.048, 0.881], [3.833, 0.911, 7.506], [9.95, 0.744, 5.737], [7.219, 6.698, 2.672], [4.723, 2.848, 3.043], [7.69, 11.007, 3.417], [7.132, 9.23, 9.372], [0.318, 5.34, 3.288], [9.261, 8.547, 3.563], [4.106, 6.506, 9.08], [8.968, 3.22, 7.255], [3.028, 5.968, 6.682], [7.012, 5.273, 8.955], [1.444, 5.604, 9.651], [7.889, 6.987, 6.484], [0.948, 10.43, 7.002], [9.561, 3.939, 9.97], [6.384, 4.506, 6.571], [4.918, 5.709, 3.868], [6.161, 1.463, 1.099], [6.787, 1.646, 8.931], [4.44, 3.971, 8.344], [6.634, 1.755, 5.717], [9.439, 5.377, 5.124], [8.771, 7.143, 10.575], [9.255, 4.917, 1.481], [6.18, 4.297, 1.08], [5.972, 10.388, 7.207], [0.224, 6.898, 0.83], [3.642, 2.683, 0.392], [1.787, 1.617, 5.981], [5.366, 7.117, 7.111], [0.647, 10.798, 4.162], [6.604, 8.881, 5.032], [1.814, 7.854, 8.018], [0.757, 1.554, 10.902], [10.437, 2.865, 4.524], [4.323, 11.048, 4.178], [0.919, 4.451, 6.14], [10.682, 9.906, 1.272], [7.324, 9.505, 0.883], [3.441, 5.874, 0.866], [6.243, 6.886, 0.05], [2.389, 8.143, 10.64], [10.0, 0.571, 8.578], [2.585, 10.619, 1.175], [0.147, 9.158, 9.67], [8.678, 0.999, 10.961], [9.9, 1.362, 2.435], [3.483, 8.518, 5.879], [2.253, 8.584, 3.149], [7.617, 3.3, 3.659], [4.796, 11.056, 10.003], [9.154, 9.382, 6.867], [1.579, 2.13, 3.485], [5.158, 8.339, 2.744], [0.393, 7.657, 5.457]]}}, "run_times": ["melt and quench on the learned potential PET-MAD-S 1.6 (with VASP's single points, to correct its pressure), 6 runs (98 to 101 atoms): 1,580 to 3,876 s each on 16 vCPUs (AMD EPYC, Intel Xeon).", "r²SCAN+rVV10 relaxation in VASP, 6 runs (98 to 101 atoms): 1,127 to 14,041 s each on 16 vCPUs (AMD EPYC).", "r²SCAN response to a field in VASP, 4 runs (98 to 101 atoms): 1,077 to 1,675 s each on 16 vCPUs (AMD EPYC, Intel Xeon).", "r²SCAN+rVV10 force constants in VASP, 4 runs (98 to 101 atoms): 1,762 to 1,874 s each on 16 vCPUs (AMD EPYC, Intel Xeon).", "r²SCAN+rVV10 elastic constants in VASP, 6 runs (98 to 101 atoms): 2,148 to 3,139 s each on 16 vCPUs (AMD EPYC, Intel Xeon).", "HSE06 levels in VASP, 4 runs (98 to 101 atoms): 99 to 490 s each on 16 vCPUs (AMD EPYC).", "r²SCAN optical spectrum in VASP, 4 runs (98 to 101 atoms): 1,003 to 2,238 s each on 16 vCPUs (AMD EPYC, Intel Xeon)."]}